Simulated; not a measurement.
{"formula": "SrLa2Zn9", "space_group": "R-3m", "property": "optical response and colour of a metal", "method": {"name": "r²SCAN", "program": "dft", "known_error": "In our tests on 21 metals, its reflectance near 633 nm missed the measured one by 4 percentage points in the median, but by 19 to 28 in copper, TiN and AuAl₂, and in an earlier test by 38 in VN."}, "notes": ["The spectrum is that of independent particles, without local fields or spin–orbit coupling. The free electrons' damping isn't calculated, but taken as 0.1 eV. The transitions between bands are smeared by 0.1 eV, and their lifetimes, which would smooth peaks and dips, are left out.", "A reflectance is a flat surface's at normal incidence, and the colour is that of its mirror reflection in daylight. They and ε are means over polarisations. The film is free-standing and has that mean ε, and the sunlight is AM1.5G. The sphere is far smaller than the wavelength, and a value for a range is a mean over photon energy.", "r²SCAN misplaces the f levels of La, so the transitions from or to them are unreliable.", "The lowest plasmon is taken as the first energy at which ε₁ rises through zero with an ε₂ under 2, or under 5 if that zero is sharp. The strongest peak of energy loss can lie far higher. Over 8 eV ε₁ often grazes zero, so the plasmon can be many eV wide, and another zero could have counted. Its energy hasn't been tested against measurement."], "structure": {"cell": {"a": 5.577, "c": 26.286}, "sites": [["Sr", "3a", 0, 0, 0], ["La", "6c", 0, 0, 0.1456], ["Zn", "3b", 0, 0, 0.5], ["Zn", "6c", 0, 0, 0.3349], ["Zn", "18h", 0.1658, 0.8342, 0.2533]], "relaxed_in": "r²SCAN", "starting_structure": "a calculated one from the Alexandria database"}, "values": {"unscreened_plasma_energy_of_free_electrons_eV": 4.35, "polarisation_of_plasmon_and_onset": "none, as they are those of the mean ε", "lowest_plasmon_eV": 11.7, "interband_onset_eV": null, "reflectance_percent": {"450 nm": 64, "550 nm": 64, "633 nm": 63, "650 nm": 63}, "permittivity_at_633_nm": {"ε1": -8.1, "ε2": 20}, "interband_ε2": {"0.5 eV": 113, "0.75 eV": 65, "1 eV": 49, "1.25 eV": 36, "1.5 eV": 25, "2 eV": 20, "3 eV": 9.6, "5 eV": 5.6}, "plasmonic_quality_−ε1/ε2_at_633_nm": 0.4, "colour_CIELAB": {"L*": 84, "a*": -1, "b*": 0, "C*": 1}, "sunlight_absorbed_by_an_opaque_piece_percent": 31, "daylight_through_a_10_nm_film_percent": 21, "width_of_hyperbolic_range_eV": 0.0, "absorption_of_a_small_sphere_in_water_um2_per_um3": {"400 to 700 nm": 17, "700 to 1350 nm": 4.0}, "mean_interband_ε2_from_800_to_2500_nm": 52}, "ground_state": {"method": "r²SCAN", "program": "dft", "energy_above_hull_meV_per_atom": 65, "magnetic_order": "none"}, "notes_on_the_results": {"notes": ["The free electrons' plasma energy is 4.35 eV (4.3 across c and 4.4 along c). With the transitions between bands, the lowest plasmon lies at 11.70 eV, where the mean ε₁ rises through zero and ε₂, with the free electrons' part, is 0.61.", "The mean ε₂ of the transitions between bands is already over 1 at 0.3 eV, the lowest energy that is looked at, so no onset is given. A clear window, in which it stays under 1 just above the plasmon, is looked for only where the plasmon lies under 5 eV.", "At 633 nm, depending on the polarisation, it reflects 62% across c and 64% along c, a contrast of 2 points.", "The absorption of a small sphere of it in water has no strong, clear peak between 0.5 and 5 eV, but rises to 94 μm² per μm³ by 5 eV. The sphere's plasmon needs ε₁ near −3.5 and a small ε₂."]}, "run_times": {"this_property": ["r²SCAN single point with independent-particle optics (12 atoms, 256 k-points, 171 bands, k·p interpolation between the k-points): 1.8 min on 4 vCPUs (AMD EPYC)."]}}